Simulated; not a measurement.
{"formula": "Ba5ZnAl5", "space_group": "P-6m2", "property": "orbital make-up of the electronic states", "method": {"name": "r²SCAN, with Löwdin's projections of the states", "program": "our DFT code", "known_error": "In our tests on 61 crystals, our DFT code and VASP agreed within 0.05 eV on a centre and 1 point on a share nine times in ten, but another choice of orbitals often changes a share by 10 to 60% of itself, and typically moves a centre by 0.1 eV, or by 0.3 for an early metal's d and 0.7 for a metal's p."}, "notes": ["Our DFT code projects the states on free atoms' orbitals, made orthogonal by Löwdin's method, and our own script averages over energy, so counts and shares are approximate.", "The remaining notes are on the crystal's structure and ground state.", "r²SCAN can give a metal moments that are too large, or that the real one lacks, and can choose the wrong order."], "caution": "The crystal's structure or ground state is in some doubt; see the notes after the results.", "structure": {"cell": {"a": 6.044, "c": 11.343}, "sites": [["Ba", "1a", 0, 0, 0], ["Ba", "2h", "1/3", "2/3", 0.3288], ["Ba", "2i", "2/3", "1/3", 0.2129], ["Zn", "1c", "1/3", "2/3", 0], ["Al", "2g", 0, 0, 0.323], ["Al", "3k", 0.8239, 0.1761, 0.5]], "relaxed_in": "r²SCAN", "starting_structure": "a calculated one, made by putting other elements into a structure from the Materials Project or the Crystallography Open Database and relaxing it with the learned potential PET-OMat"}, "values": {"filled_shells": null, "shares_at_the_fermi_level_percent": null}, "ground_state": {"method": "r²SCAN", "program": "our DFT code", "energy_above_hull_meV_per_atom": 14, "magnetic_order": "antiferromagnetic"}, "notes_on_the_results": {"notes": ["A run for this analysis departs from the ground state's: a moment differs by 0.35 μB. So one of the two isn't converged, or they are in different states. For that reason its figures, which follow, don't count as the crystal's values. Filled states per atom, of the shells that this analysis covers, with their centre, and in brackets their mean energies around the 10% and the 90% mark: Ba 5p, 6.0 electrons at −14.22 eV (−14.73 to −13.75); Zn 3d, 10.0 electrons at −7.06 eV (−7.11 to −7.03); Al 3p, 2.6 electrons at −2.25 eV (−6.93 to −0.59). Energies are from the Fermi level, and states are counted down to −17 eV. A shell may have gaps between its marks, and a little weight in a distant band can pull either one far out.", "A run for this analysis departs from the ground state's: a moment differs by 0.35 μB. So one of the two isn't converged, or they are in different states. For that reason its figures, which follow, don't count as the crystal's values. States at the Fermi level, per eV and per atom of each element: Ba 5d 0.622, Zn 3d 0.002 and Al 3p 0.262. So the states there are 55% Ba 5d, 23% Al 3p and 21% in other orbitals. The d shell of Ba is wide enough to take in part of its neighbours' states, so its share can be too high. All the states, of both spins, per eV and atom: 0.511 at the Fermi level. Below it they average 0.648 over 0.3 eV and 0.635 over 1.5 eV, and above it 0.652 and 0.675. Within 1.5 eV of the Fermi level, and averaged over about 0.1 eV, that density is highest (0.95) at +0.75 eV. It is lowest (0.51) at the Fermi level.", "The remaining notes are on the crystal's structure and ground state.", "In its magnetic order, a distortion shifts atoms by up to 0.01 Å, which is averaged out in the structure that is given."]}, "run_times": {"this_property": ["Our DFT code, r²SCAN single point with density of states, 6 runs (22 atoms, 11×11×11 k-mesh for the density of states, spin-polarised): from 24 min (6×6×6 k-mesh) to 37 min (9×9×9 k-mesh) on 16 vCPUs (AMD EPYC), summing to 3.0 h.", "Our DFT code, r²SCAN single point with density of states, 2 runs (22 atoms, 6×6×6 k-mesh, 11×11×11 k-mesh for the density of states, spin-polarised): 16 to 17 min each on 32 vCPUs (AMD EPYC).", "Together these used 66 vCPU-hours.", "Of these, the runs added for the analysis of the shells (methods run: r²SCAN) used 34 vCPU-hours.", "Of these, the runs added for the analysis of the Fermi level (methods run: r²SCAN) used 33 vCPU-hours.", "A calculation may also rest on runs that weren't added for it."]}}